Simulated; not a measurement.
{"formula": "La4Rh12B3As", "space_group": "Im-3m", "property": "plasma frequency and Fermi velocity", "method": {"name": "r²SCAN", "program": "The DFT code and BoltzTraP2 26.3.1", "known_error": "In our tests on 28 metals, its plasma frequencies missed the measured ones by 13% in the median and were mostly too high, most of all in the magnets Fe and FeSn, at 1.7 and 2.6 times the measured."}, "notes": ["BoltzTraP2 interpolated the bands from 7843 irreducible k-points. The sums over the Fermi surface are at 300 K, without spin–orbit coupling. The plasma frequency is Drude's, unscreened. All electrons are taken to have one mean free path λ, which isn't calculated. Correlations that make electrons heavier are left out."], "values": {"plasma_frequency_eV": 3.0, "rms_fermi_velocity_1e5_m_per_s": 2.85, "resistivity_times_mean_free_path_1e-16_ohm_m2": 20.7}, "structure": {"cell": {"a": 8.69}, "sites": [["La", "8c", 0.25, 0.25, 0.25], ["Rh", "12d", 0.25, 0, 0.5], ["Rh", "12e", 0.269, 0, 0], ["B", "6b", 0, 0.5, 0.5], ["As", "2a", 0, 0, 0]], "relaxed_in": "r²SCAN", "starting_structure": "a calculated one from the Alexandria database"}, "ground_state": {"method": "r²SCAN", "program": "dft", "energy_above_hull_meV_per_atom": 51, "magnetic_order": "none"}, "notes_on_the_results": {"notes": ["On their own k-mesh, these sums have 0.70 states per eV and atom at the Fermi level."]}, "run_times": {"this_property": ["r²SCAN single point with band energies (20 atoms, 6×6×6 k-mesh, bands at 16 k-points): 63 s on 4 vCPUs (Intel Xeon).", "r²SCAN single point with band energies, 30 runs (20 atoms, 6×6×6 k-mesh): from 6 s (bands at 35 k-points) to 2.2 min (bands at 571 k-points) on 16 vCPUs, summing to 32 min.", "BoltzTraP2, band interpolation and Boltzmann transport, 7 runs (20 atoms, 9 bands): from 5 s (16 irreducible k-points) to 2.1 min (2,856 irreducible k-points) on 4 vCPUs (AMD EPYC), summing to 3.0 min.", "BoltzTraP2, band interpolation and Boltzmann transport (20 atoms, 9 bands, 7,843 irreducible k-points): 12 min on 32 vCPUs (AMD EPYC).", "Together these used 15 vCPU-hours."]}}